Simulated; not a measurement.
{"formula": "KAcSnBr6", "space_group": "P4_2nm", "property": "Mössbauer parameters", "of": {"nucleus": "119Sn"}, "method": {"name": "r²SCAN+rVV10", "program": "dft", "known_error": "In our tests its isomer shifts missed 27 measured ones by 0.12 mm/s on average, and its splittings were typically a quarter off, and too large for tin(II)."}, "notes": ["The parameters are for atoms at rest. Velocities are for the γ ray of 23.87 keV. The splitting has the sign of eQVzz, for the excited level's tabulated quadrupole moment Q of −132 mb (Stone, IAEA, INDC(NDS)-0833, 2021).", "The isomer shift is against CaSnO₃ or SnO₂, from the density at the nucleus by a straight line that is fitted to the measured shifts of 27 sites. How well it ranks similar crystals hasn't been tested.", "Spin–orbit coupling is left out, which can move the gradients at and beside Sn. In our tests it moved some heavy elements' by next to nothing, and Bi's in Bi₂Se₃ by over half.", "The remaining notes are on the crystal's structure and ground state.", "The gap of a halide in r²SCAN+rVV10 is typically 25 to 35% too narrow, by our tests.", "With spin–orbit coupling a gap in r²SCAN+rVV10 is usually too narrow, so it needn't be nearer the real one than the gap without."], "values": {"sites": {"Sn": {"isomer_shift_mm_per_s": 4.24, "quadrupole_splitting_mm_per_s": 0.1, "Vzz_1e21_V_per_m2": -1.21, "asymmetry": 0.03, "Vzz_axis": "along c"}}}, "structure": {"cell": {"a": 7.153, "c": 13.963}, "sites": [["K", "2a", 0, 0, 0], ["Ac", "2a", 0, 0, 0.3337], ["Sn", "2a", 0, 0, 0.6661], ["Br", "4c", 0.1878, 0.1878, 0.5041], ["Br", "4c", 0.201, 0.201, 0.8233], ["Br", "4c", 0.2067, 0.2067, 0.1757]], "relaxed_in": "r²SCAN+rVV10", "starting_structure": "a calculated one from the Alexandria database"}, "ground_state": {"method": "r²SCAN+rVV10", "program": "dft", "energy_above_hull_meV_per_atom": 108, "magnetic_order": "none"}, "notes_on_the_results": {"notes": ["By Löwdin's projections, Sn's valence shell holds 1.95 s and 1.38 p electrons, of which the p orbital along the axis of Vzz holds 0.47 electrons, and the two across it 0.45 each on average. These counts move charge from anions to cations, so they compare only between sites with like neighbours, and to about 0.03 electron. In our tests an imbalance of under 0.2 electron followed the gradient poorly. In a few test crystals an s electron was worth about +3.6 mm/s of shift, and a p electron −0.4."]}, "run_times": {"this_property": ["r²SCAN+rVV10 single point with electric field gradients (18 atoms, 64 k-points): 1.8 min on 4 vCPUs (Intel Xeon).", "r²SCAN+rVV10 single point (18 atoms, 64 k-points): 2.5 min on 4 vCPUs (Intel Xeon).", "Together these used 17 vCPU-minutes."]}}